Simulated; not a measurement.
{"material": "amorphous SiO₂/largely crystalline HfO₂ with an oxide layer of 75% W and 25% Na", "family": "dipole layers between amorphous silica and largely crystalline hafnia", "design": {"dopant": "W", "codopant": "Na", "share": 25}, "added_cations_1e14_per_cm2": {"Na": 1.81, "W": 5.44}, "method": "Learned potentials made this structure. NEP89 quenched the two films, and PET-MAD relaxed them, and then, with every mass set to 25 u, melted the middle of the stack at 5000 K, held it at 3200 K for 4.5 ps, cooled it to 1400 K in 9 ps and then to 100 K, and relaxed it. r²SCAN at 500 eV (PAW, Γ point, dipole correction) then relaxed it for up to 12 steps, towards 0.12 eV/Å. Atoms tagged 0 stayed where the potentials put them, and those tagged 2 moved as one body. The undoped stacks' and crystalline oxides' values were calculated beforehand in the DFT code, with the same PAW files. A threshold shift is the vacuum step of a blank, which is the same stack with a layer of HfO₂, less this stack's.", "check_against_measurements": "This method missed its check: for six elements, differences between mean shifts were 0.32 V off, where 0.25 was allowed and predicting no change gives 0.44. That supports a large change's direction, and not its size. The other quantities are unchecked. No measured shift was compared for Na. No measured shift was compared for W.", "limits": "There is no silicon channel, gate metal or fixed charge, and the layer was put at the interface by hand. The potentials have no explicit long-range electrostatics. PET-MAD's energies favour large dipoles more than r²SCAN's do, so it probably exaggerates differences between layers. The slab's free faces can set its gap. The melt's height is fixed by an assumed volume for each oxide, which the added thickness mostly repeats.", "note": "This is one small glass. Its step scatters from glass to glass by 0.6 to 1.2 V, depending on the layer, so only the mean of many is a prediction. A state's shares are as the DFT code divides it among the atoms, and another division would give other shares.", "zero_of_the_shifts": "The blank only adds HfO₂ to HfO₂, which should shift nothing, yet its vacuum step lies 0.26 ± 0.05 V from that of the stack with no layer, for an unknown cause. So the zero of these shifts is unsure by about that much, and those from the blank were mostly more negative than the measured ones.", "threshold_shift_of_all_cells_V": {"mean": -0.614, "standard_error": 0.08, "cells": 126, "mean_from_the_stack_with_no_layer": -0.355}, "r2SCAN": {"vacuum_step_hafnia_less_silica_eV": -2.247, "slab_gap_eV": 2.827, "highest_filled_state_shares": {"O": 0.95, "Si": 0.04, "Hf": 0.0, "W": 0.0, "Na": 0.0}, "lowest_empty_state_shares": {"O": 0.4, "Si": 0.0, "Hf": 0.03, "W": 0.57, "Na": 0.0}, "threshold_shift_V": 0.352, "largest_force_left_eV_per_angstrom": 0.1, "dopants": {"Na": {"effective_coordination_number": 5.19, "oxygen_bond_angstrom": 2.399, "share_of_its_oxygens_on_Si": 0.44, "share_of_its_oxygens_on_Hf": 0.11}, "W": {"effective_coordination_number": 4.29, "oxygen_bond_angstrom": 1.822, "share_of_its_oxygens_on_Si": 0.13, "share_of_its_oxygens_on_Hf": 0.39}}, "Si_O_Si_bridges": 47, "oxygens_on_one_Si": 3, "O_O_bonds": 0}, "structure_from_the_learned_potentials": {"cell_angstrom": [10.5, 10.5, 30.0], "elements": "O O O O Si Si O Si Si Si Si O O Si O O O O Si O O O Si O O O Si Si O Si Si Si Si O O O O Si O O O Si O Si O O O O Si O O O O O O Si Si O Si O O O O O Si O O O O Si O O Hf O O O O O O O O O O O O O O Hf O Hf O Hf O O Hf O O O O O Hf Hf O Hf O O O O O Hf O Hf Hf Hf O Hf O Hf O Hf O O O O O O Hf Hf Hf O Hf O O O Hf Hf Hf O O O O Hf Hf O O O W W O O O Na W O Na W O O O O O O W W O O O O O O O", "tags": "111001101011111101001001001001000101011101111011100000110100111010100101112111121122211222112212121121212222222112221212121211122212112121121112111111111111111111111111111", "positions_angstrom": [[1.758, 3.027, 10.183], [2.629, 9.124, 14.667], [5.618, 2.274, 14.763], [1.158, 9.436, 7.244], [10.282, 9.322, 8.05], [7.181, 6.649, 12.059], [2.745, 0.571, 10.523], [3.871, 9.848, 6.558], [0.623, 3.185, 13.158], [7.702, 5.45, 6.51], [3.919, 0.183, 9.459], [5.771, 6.429, 12.997], [1.409, 5.53, 11.133], [9.867, 8.019, 13.276], [4.378, 8.684, 12.522], [9.952, 3.535, 12.1], [6.388, 6.367, 6.31], [0.205, 1.0, 10.826], [8.786, 3.986, 8.903], [4.925, 8.612, 6.388], [10.263, 4.548, 9.257], [4.45, 1.598, 8.88], [5.206, 7.167, 7.071], [8.383, 0.166, 11.356], [5.641, 7.363, 8.636], [8.546, 9.056, 5.47], [4.378, 7.074, 12.4], [4.771, 2.083, 7.366], [7.656, 3.997, 5.775], [1.265, 4.535, 9.846], [1.164, 9.407, 5.632], [3.706, 4.853, 7.966], [9.131, 0.048, 5.873], [4.91, 4.88, 9.077], [3.899, 6.18, 7.031], [8.093, 3.519, 10.275], [9.299, 10.493, 7.503], [8.337, 3.652, 11.879], [6.058, 0.217, 12.494], [6.967, 8.389, 15.077], [9.624, 7.906, 7.59], [9.874, 10.138, 11.016], [3.109, 6.372, 13.078], [7.575, 0.755, 12.653], [4.329, 6.674, 10.825], [0.422, 7.996, 5.224], [5.05, 9.872, 10.244], [6.882, 6.013, 10.553], [5.494, 6.236, 9.78], [3.931, 3.467, 7.134], [6.352, 2.299, 7.234], [4.395, 0.877, 6.323], [0.125, 0.099, 5.166], [2.744, 9.601, 5.373], [8.166, 0.255, 14.074], [1.652, 1.651, 11.012], [9.46, 7.758, 5.954], [9.633, 8.708, 14.766], [7.792, 2.586, 6.58], [8.871, 6.288, 5.734], [7.703, 4.956, 12.575], [6.741, 8.262, 11.534], [0.576, 6.961, 13.283], [8.246, 1.367, 5.591], [5.602, 9.382, 11.69], [8.867, 2.793, 7.792], [1.687, 2.087, 12.592], [2.251, 5.004, 8.665], [7.91, 5.144, 8.115], [1.614, 5.882, 12.716], [3.472, 9.816, 8.146], [10.21, 9.32, 9.654], [2.005, 2.256, 19.366], [3.403, 7.825, 19.253], [1.48, 9.459, 24.831], [5.799, 9.573, 20.851], [5.821, 4.242, 19.188], [6.32, 7.75, 19.25], [2.829, 4.14, 19.383], [6.722, 5.961, 24.833], [3.248, 9.494, 21.194], [0.742, 0.563, 19.218], [1.794, 7.709, 23.014], [9.537, 9.464, 24.781], [9.534, 5.968, 24.788], [8.2, 9.116, 17.396], [0.444, 2.584, 20.637], [5.575, 0.711, 24.402], [4.324, 4.218, 22.821], [8.166, 5.965, 23.312], [8.459, 0.85, 19.239], [4.737, 7.797, 20.735], [4.324, 0.712, 22.816], [7.05, 4.213, 23.018], [7.095, 5.923, 19.541], [7.049, 0.713, 23.017], [3.179, 6.007, 21.112], [4.28, 5.971, 24.779], [1.133, 2.63, 17.531], [9.376, 0.867, 16.552], [5.578, 4.213, 24.405], [4.621, 0.725, 20.689], [7.048, 7.713, 23.02], [4.409, 4.206, 20.739], [1.798, 0.711, 23.014], [9.577, 0.713, 22.827], [9.536, 2.463, 24.782], [6.723, 9.463, 24.834], [1.795, 4.215, 23.008], [2.912, 9.461, 23.298], [4.281, 9.464, 24.771], [9.858, 0.648, 20.664], [1.967, 9.433, 19.554], [0.332, 0.711, 24.408], [9.576, 4.215, 22.828], [5.574, 7.712, 24.406], [3.96, 5.753, 17.729], [0.332, 4.212, 24.409], [10.323, 2.681, 14.469], [0.33, 7.71, 24.412], [0.48, 9.388, 21.05], [1.479, 5.958, 24.832], [8.503, 9.257, 20.784], [1.479, 2.465, 24.825], [8.447, 5.988, 21.187], [3.186, 2.402, 21.175], [7.144, 2.457, 19.414], [2.915, 5.963, 23.3], [8.164, 9.463, 23.31], [4.282, 2.464, 24.77], [9.757, 4.196, 20.807], [6.723, 2.462, 24.829], [0.62, 5.432, 17.871], [9.258, 6.296, 16.003], [8.167, 2.462, 23.308], [9.945, 7.595, 20.646], [2.914, 2.464, 23.296], [8.544, 4.207, 19.15], [8.41, 2.508, 21.177], [9.577, 7.71, 22.828], [0.533, 5.73, 20.635], [2.201, 6.134, 19.262], [7.214, 9.632, 19.205], [4.324, 7.711, 22.818], [3.26, 0.679, 19.194], [6.823, 2.775, 17.292], [10.41, 2.217, 16.258], [5.253, 4.686, 17.165], [10.309, 9.193, 12.248], [4.352, 3.02, 17.178], [1.966, 9.323, 17.395], [7.205, 6.152, 14.952], [8.127, 9.52, 15.6], [1.339, 1.006, 15.522], [5.604, 4.003, 13.307], [2.509, 10.21, 15.969], [9.365, 3.682, 16.724], [8.952, 6.777, 18.825], [0.879, 7.735, 19.225], [7.579, 2.383, 12.575], [5.343, 4.908, 15.442], [8.525, 7.232, 12.849], [9.387, 5.462, 17.491], [5.62, 1.686, 16.366], [1.442, 4.506, 13.558], [5.663, 5.95, 20.991], [6.726, 0.279, 16.23], [5.707, 2.47, 20.878], [4.11, 0.487, 16.374], [5.961, 0.766, 18.955], [6.969, 5.586, 17.437]]}, "structure_after_r2SCAN": {"cell_angstrom": [10.5, 10.5, 30.0], "elements": "O O O O Si Si O Si Si Si Si O O Si O O O O Si O O O Si O O O Si Si O Si Si Si Si O O O O Si O O O Si O Si O O O O Si O O O O O O Si Si O Si O O O O O Si O O O O Si O O Hf O O O O O O O O O O O O O O Hf O Hf O Hf O O Hf O O O O O Hf Hf O Hf O O O O O Hf O Hf Hf Hf O Hf O Hf O Hf O O O O O O Hf Hf Hf O Hf O O O Hf Hf Hf O O O O Hf Hf O O O W W O O O Na W O Na W O O O O O O W W O O O O O O O", "tags": "111001101011111101001001001001000101011101111011100000110100111010100101112111121122211222112212121121212222222112221212121211122212112121121112111111111111111111111111111", "positions_angstrom": [[1.681, 2.911, 10.018], [2.585, 8.589, 14.679], [5.516, 1.936, 14.684], [1.158, 9.436, 7.244], [10.282, 9.322, 8.05], [7.163, 6.574, 12.047], [2.749, 0.53, 10.506], [3.871, 9.848, 6.558], [0.651, 3.11, 13.156], [7.702, 5.45, 6.51], [3.936, 0.17, 9.45], [5.769, 6.34, 12.994], [1.465, 5.329, 11.174], [9.88, 7.892, 13.228], [4.358, 8.602, 12.525], [9.953, 3.476, 12.141], [6.388, 6.367, 6.31], [0.207, 0.938, 10.947], [8.786, 3.986, 8.903], [4.925, 8.612, 6.388], [10.25, 4.573, 9.267], [4.45, 1.598, 8.88], [5.206, 7.167, 7.071], [8.377, 0.058, 11.351], [5.641, 7.363, 8.636], [8.546, 9.056, 5.47], [4.381, 6.988, 12.398], [4.771, 2.083, 7.366], [7.656, 3.997, 5.775], [1.263, 4.463, 9.809], [1.164, 9.407, 5.632], [3.706, 4.853, 7.966], [9.131, 0.048, 5.873], [4.923, 4.865, 9.059], [3.899, 6.18, 7.031], [8.12, 3.469, 10.279], [9.299, 10.493, 7.503], [8.34, 3.562, 11.887], [6.057, 0.135, 12.501], [6.954, 8.192, 14.956], [9.624, 7.906, 7.59], [9.883, 10.066, 11.036], [3.141, 6.228, 13.071], [7.586, 0.633, 12.659], [4.34, 6.631, 10.817], [0.422, 7.996, 5.224], [5.048, 9.842, 10.251], [6.888, 5.965, 10.538], [5.503, 6.217, 9.762], [3.931, 3.467, 7.134], [6.352, 2.299, 7.234], [4.395, 0.877, 6.323], [0.125, 0.099, 5.166], [2.744, 9.601, 5.373], [8.171, 0.074, 14.064], [1.654, 1.612, 10.964], [9.46, 7.758, 5.954], [9.644, 8.483, 14.759], [7.792, 2.586, 6.58], [8.871, 6.288, 5.734], [7.665, 4.848, 12.576], [6.719, 8.192, 11.558], [0.602, 6.861, 13.208], [8.246, 1.367, 5.591], [5.579, 9.313, 11.688], [8.867, 2.793, 7.792], [1.794, 2.154, 12.503], [2.251, 5.004, 8.665], [7.91, 5.144, 8.115], [1.642, 5.75, 12.736], [3.472, 9.816, 8.146], [10.239, 9.306, 9.656], [1.962, 1.838, 19.316], [3.351, 7.41, 19.212], [1.437, 9.03, 24.793], [5.751, 9.16, 20.81], [5.787, 3.842, 19.178], [6.274, 7.334, 19.219], [2.78, 3.72, 19.344], [6.68, 5.531, 24.796], [3.201, 9.073, 21.155], [0.694, 0.159, 19.189], [1.752, 7.279, 22.976], [9.495, 9.034, 24.744], [9.491, 5.538, 24.751], [8.122, 8.77, 17.334], [0.399, 2.181, 20.574], [5.532, 0.282, 24.365], [4.282, 3.789, 22.783], [8.124, 5.535, 23.274], [8.407, 0.448, 19.2], [4.688, 7.38, 20.69], [4.282, 0.282, 22.778], [7.008, 3.784, 22.98], [7.055, 5.52, 19.532], [7.006, 0.283, 22.98], [3.134, 5.587, 21.069], [4.238, 5.542, 24.741], [1.179, 2.188, 17.426], [9.392, 0.486, 16.495], [5.536, 3.783, 24.368], [4.575, 0.309, 20.648], [7.006, 7.283, 22.983], [4.362, 3.794, 20.697], [1.755, 0.282, 22.976], [9.534, 0.283, 22.79], [9.494, 2.033, 24.745], [6.681, 9.033, 24.796], [1.752, 3.785, 22.97], [2.87, 9.031, 23.26], [4.239, 9.034, 24.733], [9.802, 0.241, 20.618], [1.912, 9.017, 19.514], [0.289, 0.281, 24.371], [9.533, 3.785, 22.791], [5.532, 7.282, 24.369], [4.026, 5.339, 17.745], [0.29, 3.782, 24.372], [10.426, 2.413, 14.424], [0.287, 7.28, 24.374], [0.431, 8.976, 21.007], [1.436, 5.528, 24.794], [8.459, 8.841, 20.723], [1.437, 2.035, 24.787], [8.399, 5.559, 21.16], [3.14, 1.975, 21.132], [7.089, 2.051, 19.372], [2.872, 5.533, 23.263], [8.122, 9.033, 23.272], [4.239, 2.034, 24.732], [9.72, 3.784, 20.774], [6.68, 2.033, 24.792], [0.546, 4.997, 17.884], [9.259, 5.889, 15.965], [8.124, 2.033, 23.271], [9.903, 7.178, 20.604], [2.871, 2.034, 23.258], [8.504, 3.781, 19.133], [8.368, 2.084, 21.143], [9.534, 7.28, 22.79], [0.492, 5.323, 20.626], [2.149, 5.711, 19.221], [7.164, 9.228, 19.152], [4.281, 7.281, 22.78], [3.218, 0.267, 19.149], [6.686, 2.463, 17.248], [10.427, 1.836, 16.176], [5.292, 4.266, 17.122], [10.314, 9.108, 12.259], [4.262, 2.669, 17.075], [1.905, 8.952, 17.369], [7.203, 5.922, 14.896], [8.122, 9.279, 15.555], [1.282, 0.528, 15.387], [5.607, 3.777, 13.274], [2.452, 9.76, 15.901], [9.351, 3.254, 16.704], [8.91, 6.374, 18.802], [0.834, 7.314, 19.19], [7.62, 2.268, 12.593], [5.387, 4.588, 15.415], [8.544, 7.118, 12.779], [9.313, 5.048, 17.454], [5.503, 1.332, 16.276], [1.39, 4.44, 13.666], [5.616, 5.538, 20.976], [6.729, 0.033, 16.203], [5.663, 2.056, 20.844], [4.064, 0.062, 16.257], [5.911, 0.361, 18.914], [7.035, 5.152, 17.423]]}, "run_times": ["melt and quench of 2 cells with the learned potential PET-MAD, 64 runs (171 atoms): 2,325 to 6,696 s each on 4 vCPUs (AMD EPYC, Intel Xeon).", "r²SCAN relaxation, 127 runs (171 atoms): 141 to 1,203 s each on 16 vCPUs (AMD EPYC, Intel Xeon).", "HSE06 single point, 4 runs (171 atoms): 728 to 1,085 s each on 16 vCPUs (AMD EPYC, Intel Xeon)."]}